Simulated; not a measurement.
{"formula": "RbSc(CO3)2", "space_group": "C2/c", "property": "refractive index and optical absorption", "method": {"name": "r²SCAN by independent particles, moved to HSE06's gap, without excitons, local fields, phonons or spin–orbit coupling", "program": "dft", "known_error": "In our tests on 54 crystals with direct gaps over 1.2 eV, it missed the refractive index measured below the gap by 3% on average, while Abbe numbers were about a quarter too high, and absorption near the edge was often only half the measured."}, "notes": ["Local fields, which are strong in a molecule or a molecular ion, would lower the index most along its bonds, and can halve the birefringence, though they hardly changed a carbonate's.", "Coordinates of k are in the reciprocal axes of the conventional cell.", "The remaining notes are on the crystal's structure and ground state.", "The gap in r²SCAN is typically 20 to 30% too narrow, by our tests."], "caution": "The crystal's structure or ground state is in some doubt; see the notes after the results.", "values": {"refractive_index_at_long_wavelengths": 1.65, "electronic_permittivity": 2.72, "refractive_index_at_589_nm": 1.67, "refractive_index_at_589_nm_by_polarisation": {"at 27° from c": 1.59, "along b": 1.69, "at 47° from a": 1.73}, "birefringence_at_long_wavelengths": 0.135, "birefringence_at_589_nm": 0.142, "abbe_number": 50, "onset_of_direct_absorption_at_1_per_μm_eV": 6.16, "onset_above_band_gap_eV": 0.47, "onset_of_direct_absorption_at_10_per_μm_eV": 6.62, "direct_absorption_at_589_nm_per_μm": 0, "efficiency_of_an_ideal_solar_cell_0.5_μm_thick_by_direct_absorption_percent": 0.0}, "structure": {"cell": {"a": 8.587, "b": 9.525, "c": 6.959, "beta": 110.31}, "sites": [["Rb", "4e", 0, 0.1003, 0.25], ["Sc", "4e", 0, 0.6635, 0.25], ["C", "8f", 0.2052, 0.3921, 0.2116], ["O", "8f", 0.086, 0.3362, 0.0655], ["O", "8f", 0.1559, 0.1727, 0.7103], ["O", "8f", 0.1881, 0.4877, 0.7844]], "relaxed_in": "r²SCAN", "starting_structure": "a calculated one from the Alexandria database"}, "ground_state": {"method": "r²SCAN", "program": "dft", "energy_above_hull_meV_per_atom": 11, "magnetic_order": "none"}, "notes_on_the_results": {"notes": ["Every transition is moved up by 1.43 eV, which makes the least direct gap 6.00 eV, as in HSE06. The band gap in HSE06 is 5.70 eV, and without phonons nothing is absorbed between the two.", "The transition across r²SCAN's least direct gap, at the zone-boundary point k = (0, 1, 0), is weak: its Kane energy 2|p|²/m is 0.06 eV, as a mean over polarisations. That is summed over the 2 transitions within about 0.03 eV of the lowest. The first transition at that point whose mean Kane energy is 1 eV or more lies 0.94 eV higher.", "The polarisations' onsets lie close together: their spread, from where one reaches 1 per μm to where all do, is 0.08 eV.", "Up to 13 eV, the mean ε₂, smoothed by 0.1 eV, has peaks of 1.8 at 6.9 eV, 3.0 at 7.5 eV and 2.9 at 9.5 eV.", "The onsets share the error of HSE06's gap. In our tests on crystals other than halides to which it gave 4 to 6 eV, HSE06 missed 14 measured band gaps by 0.4 eV on average, nearly always too narrow, and 28 edges of absorption by as much, either way.", "The remaining notes are on the crystal's structure and ground state.", "The crystal lies 11 meV per atom above another structure of this formula, one from our own calculations in space group R-3."]}, "run_times": {"this_property": ["HSE06 single point with band energies (20 atoms, 3×3×3 k-mesh, bands at 5 k-points): 9 s on 16 vCPUs (AMD EPYC).", "r²SCAN single point with independent-particle optics (20 atoms, 84 k-points, 133 bands, k·p interpolation between the k-points): 44 s on 4 vCPUs (AMD EPYC).", "r²SCAN single point with independent-particle optics (20 atoms, 84 k-points, 1 k-point for the optics, 48 empty bands): 17 s on 4 vCPUs (AMD EPYC).", "Together these used 6.5 vCPU-minutes."]}}